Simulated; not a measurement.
{"material": "Lu on InAlP₂(001)", "family": "semiconductors under one contact", "design": {"semiconductor": "InAlP2", "face": "(001)", "contact": "Lu"}, "name": "Lu on InAlP₂(001)", "semiconductor": "InAlP2", "semiconductor_face": "(001)", "contact": "Lu", "contact_structure": "hcp", "contact_space_group": "P6_3/mmc", "spin": "none, so any magnetic order is left out", "terminating_element": null, "segregated_element": null, "method": "Periodic cells of alternating semiconductor and contact, each with two interfaces and its own orientation of the contact, which takes the strain. The learned potential PET-MAD chose each cell's endings and arrangement. Our DFT code then relaxed all but the semiconductor's middle in r²SCAN (PAW, 480 eV). A barrier joins r²SCAN's Fermi level to the bulk's HSE06 band edges through the electrostatic potential in that middle, with spin–orbit coupling in the valence edge. It and the interface energy are means of the cell's two interfaces. The interface energy is against the bulk semiconductor and the strained contact, whose strain energy is the learned potential's, at the chemical potentials given, which are in the middle of any range that is left free, and against the pure element for any added atoms. That with no reservoir has each cell at the potentials that favour it least, of those that the two crystals allow with the difference between the two mixed elements held as given. A relaxation has settled once its forces are under 0.12 eV/Å and the next step promises under 0.03 eV, or once they are under 0.35 eV/Å and two steps have gained under 0.03 eV.", "check_against_measurements": {"summary": "The calculated electron barriers were compared with 84 published values, for cleanly laid metals and a few silicides on 16 semiconductors, and their difference between two semiconductors under one contact was 0.42 eV off (root mean square), or 0.38 eV without two partly finished cases. Diamond, SiC, GaN and ZnO were then set aside, as their barriers had been 0.6 to 1.2 eV off in separate checks of changing the contact, and on the other eleven it was 0.30 eV off, against 0.58 eV for predicting none, with barriers that were 0.16 eV too low on average, and nearly 0.4 eV on ZnS, ZnTe and CdTe. The difference between two contacts on one III–V crystal was worse than predicting none, and so was that between two nitrides or other such compounds on Si or Ge. On Ge, counting a later comparison, six of the seven contacts that were calculated under 0.35 eV measure 0.49 to 0.60. The ordered alloys, InAs, GaSb, AlSb, AlP, BP, BAs, BeTe, CdSe, the polar faces of CdS, compound contacts on any of these but Si and Ge, hole barriers, interface energies and the effect of changing the face are unchecked.", "properties": {"electron barrier": {"bar": "missed, with an error in a change of 0.42 eV, against a bar of 0.40 and 1.50 for predicting no change, once two partly finished cases are counted", "least_change_taken_as_resolved": "0.45 eV"}}, "failed": {"a barrier's change between two contacts on one III–V crystal": "an error in a change of 0.22 eV, against a bar of 0.40 and 0.17 for predicting no change", "a barrier's change between two nitrides or other such compounds on Si or Ge": "an error in a change of 0.36 eV, against a bar of 0.40 and 0.26 for predicting no change"}}, "known_limit": "Where our DFT code holds a lanthanide's 4f shell in the core, it uses pslibrary's PAW files with an added f projector. That projector was set by agreement with VASP, so a repeat in VASP isn't wholly independent.", "notes": ["the 4f electrons of Lu are held in the core, as for a trivalent atom", "every interface is clean and at 0 K; the search lets the outer 3 to 4 Å of each crystal mix, which for a reactive metal can take up most or all of the contact, as that may be only 11 Å thick", "the search is short and can miss the lowest arrangement, and the barriers have no image lowering or band bending", "the k-mesh is shifted to leave out the zone's centre, so states at a band's very edge aren't sampled; a negative barrier means that the Fermi level lies in the band, and its size is rough", "VASP supplied the band edges' small steps from the k-mesh to the true extrema, and the spin–orbit shift", "the two mixed elements' chemical potentials differ as the energies of formation of InP and AlP do, or as nearly as the contact allows", "InAlP₂ is an ordered crystal, which stands for the alloy with equal parts"], "caution": "Some of these results are doubtful; see the notes after them.", "electron_barrier_eV": 0.8, "hole_barrier_eV": 1.43, "hse06_band_gap_eV": 2.23, "interface_energy_J_per_m2": -2.38, "interface_energy_with_no_reservoir_J_per_m2": -2.15, "values_are": "means over the cells", "cells_without_a_result": 0, "barrier_standard_error_eV": 0.19, "barrier_standard_error_is": "from the difference between a cell's two interfaces", "chemical_potentials_against_the_elements_eV": {"In": -0.36, "Al": -1.1, "P": -0.36, "Lu": 0.0}, "cells": [{"contact_face": "(10-10)", "contact_strains_percent": [3.7, -3.2], "area_angstrom2": 96.6, "formula": "Al24In24Lu50P56", "electron_barrier_eV": 0.58, "hole_barrier_eV": 1.65, "interface_energy_J_per_m2": -2.44, "rough_electron_barriers_at_the_semiconductors_upper_and_lower_faces_from_the_field_in_its_middle_eV": [0.95, 0.22], "depth_of_the_deepest_atom_whose_bonding_differs_from_the_bulks_angstrom": 3.8, "k_mesh": [6, 2, 1], "largest_force_eV_per_angstrom": 0.095, "relaxation_settled": true, "thickest_mixed_layer_angstrom": 6.7, "contact_atoms": 50, "contact_atoms_over_3.6_angstrom_from_the_semiconductors": 11, "structure_from_the_learned_potential": {"lattice_angstrom": [[4.012, 4.012, 0.0], [-12.035, 12.035, 0.0], [6.419, -2.94, 37.732]], "species": ["P", "P", "P", "Lu", "Lu", "Lu", "Lu", "Lu", "In", "Lu", "Lu", "In", "Lu", "In", "P", "P", "Lu", "P", "Lu", "Lu", "In", "Lu", "In", "In", "Lu", "Lu", "Lu", "P", "P", "P", "P", "P", "P", "Al", "Al", "Al", "Al", "Al", "Al", "P", "P", "P", "P", "P", "P", "In", "In", "In", "In", "In", "In", "P", "P", "P", "P", "P", "P", "Al", "Al", "Al", "Al", "Al", "Al", "P", "P", "P", "P", "P", "P", "In", "In", "In", "In", "In", "In", "P", "P", "P", "P", "P", "P", "Al", "Al", "Al", "Al", "Al", "Al", "P", "P", "P", "P", "P", "P", "In", "In", "In", "In", "In", "In", "P", "P", "P", "P", "P", "P", "Al", "Al", "Al", "Al", "Al", "Lu", "Lu", "Lu", "Lu", "P", "P", "P", "P", "Al", "P", "Lu", "P", "P", "P", "Lu", "Lu", "Lu", "Lu", "Lu", "Lu", "Lu", "Lu", "Lu", "Lu", "Lu", "Lu", "Lu", "Lu", "Lu", "Lu", "Lu", "Lu", "Lu", "Lu", "Lu", "Lu", "Lu", "Lu", "Lu", "Lu", "Lu", "Lu", "Lu", "Lu"], "cartesian_positions_angstrom": [[-6.534, 11.614, -15.745], [-0.153, 6.597, -14.828], [-4.382, 6.577, -14.723], [-5.589, 9.133, -14.656], [-8.612, 13.281, -14.687], [0.93, 4.028, -14.419], [-2.231, 8.43, -14.224], [-2.32, 4.776, -14.31], [-10.235, 10.88, -13.858], [-0.153, 1.126, -13.72], [-4.995, 12.199, -13.539], [-7.62, 11.157, -12.27], [0.004, 6.485, -12.083], [-6.506, 8.463, -11.856], [-10.177, 12.65, -11.776], [2.183, 4.549, -11.724], [-4.242, 6.431, -11.768], [-2.027, 8.268, -11.6], [-8.001, 14.378, -11.346], [-4.02, 9.995, -11.186], [-1.929, 4.435, -11.38], [0.486, 2.72, -10.941], [-5.114, 13.089, -10.51], [-2.107, 2.222, -9.536], [-9.848, 11.931, -9.186], [-2.012, 8.031, -9.024], [-6.066, 8.084, -8.909], [-4.042, 6.136, -8.464], [-7.994, 14.069, -8.541], [-3.986, 9.959, -8.368], [-0.219, 6.086, -8.288], [-7.95, 10.003, -8.275], [0.16, 1.908, -8.344], [0.03, 4.003, -7.066], [-3.824, 4.097, -7.001], [-8.127, 15.952, -7.021], [-7.914, 12.097, -7.024], [-4.2, 12.037, -6.962], [-3.998, 8.007, -6.814], [-6.07, 12.026, -5.628], [-10.03, 12.028, -5.793], [-1.907, 8.037, -5.722], [-6.096, 8.02, -5.723], [1.976, 4.016, -5.7], [-1.91, 4.016, -5.683], [-6.018, 10.03, -4.14], [-6.018, 14.041, -4.14], [-2.006, 6.018, -4.14], [-2.006, 10.03, -4.14], [-10.03, 14.041, -4.14], [2.006, 6.018, -4.14], [-4.012, 10.03, -2.588], [-8.024, 10.03, -2.588], [0.0, 6.018, -2.588], [-4.012, 6.018, -2.588], [-8.024, 14.041, -2.588], [0.0, 2.006, -2.588], [-4.012, 12.035, -1.294], [-8.024, 12.035, -1.294], [0.0, 8.024, -1.294], [-4.012, 8.024, -1.294], [0.0, 0.0, -1.294], [0.0, 4.012, -1.294], [-6.018, 12.035, 0.0], [-10.03, 12.035, 0.0], [-2.006, 8.024, 0.0], [-6.018, 8.024, 0.0], [2.006, 4.012, 0.0], [-2.006, 4.012, 0.0], [-6.018, 10.03, 1.552], [-6.018, 14.041, 1.552], [-2.006, 6.018, 1.552], [-2.006, 10.03, 1.552], [-10.03, 14.041, 1.552], [2.006, 6.018, 1.552], [-4.012, 10.03, 3.104], [-8.024, 10.03, 3.104], [0.0, 6.018, 3.104], [-4.012, 6.018, 3.104], [-8.024, 14.041, 3.104], [0.0, 2.006, 3.104], [-4.012, 12.035, 4.398], [-8.024, 12.035, 4.398], [0.0, 8.024, 4.398], [-4.012, 8.024, 4.398], [0.0, 0.0, 4.398], [0.0, 4.012, 4.398], [-6.024, 12.2, 5.72], [-10.053, 11.958, 5.773], [-1.99, 8.008, 5.702], [-6.012, 8.02, 5.585], [2.012, 3.918, 5.738], [-2.012, 4.031, 5.7], [-6.044, 10.076, 6.989], [-5.985, 6.081, 7.135], [-1.97, 1.964, 7.162], [-2.069, 6.028, 7.28], [-10.061, 13.945, 7.36], [-10.004, 10.048, 7.612], [-4.056, 9.95, 8.57], [0.071, 6.209, 8.795], [-0.136, 2.078, 8.949], [-4.109, 6.378, 8.972], [-7.503, 9.674, 9.038], [-8.304, 13.307, 9.113], [-3.304, 4.32, 9.783], [-0.664, 4.164, 9.87], [-5.546, 8.356, 9.865], [-4.364, 11.765, 10.087], [-6.982, 14.9, 10.281], [-2.544, 8.451, 10.341], [1.659, 1.824, 11.149], [1.76, 5.786, 11.184], [-7.861, 11.354, 11.19], [-5.736, 13.176, 11.498], [-6.805, 6.832, 11.633], [3.518, 3.87, 11.858], [-0.227, 7.816, 11.903], [-4.654, 9.304, 12.08], [-0.208, 3.547, 12.283], [-1.937, 5.608, 12.326], [-9.186, 12.602, 13.287], [-3.578, 7.546, 13.183], [-6.415, 10.155, 13.265], [-6.936, 14.469, 13.558], [-4.285, 12.13, 13.61], [-1.558, 9.563, 13.72], [-0.602, 1.197, 14.212], [-3.185, 3.315, 14.39], [-0.021, 4.324, 15.068], [-4.95, 8.922, 15.181], [-7.653, 11.363, 15.233], [-9.712, 14.009, 15.492], [-2.478, 6.542, 15.417], [-11.655, 11.747, 17.309], [-2.018, 2.074, 17.113], [-4.554, 4.608, 17.05], [-6.959, 6.953, 16.942], [-9.439, 9.251, 17.032], [0.95, 2.995, 18.248], [-1.346, 5.362, 18.18], [-3.67, 7.854, 18.213], [-6.166, 10.138, 18.178], [-8.511, 12.501, 18.26], [-1.108, 0.815, 20.352], [-3.332, 3.23, 19.876], [-5.56, 5.85, 19.909], [-8.034, 8.084, 20.172], [-10.465, 10.438, 20.308], [-0.413, 3.951, 21.25], [-2.339, 6.839, 21.303], [-4.89, 9.054, 21.089], [-7.319, 11.388, 21.236], [-9.884, 13.686, 20.891]]}, "structure_relaxed_in_r2scan": {"lattice_angstrom": [[4.012, 4.012, 0.0], [-12.035, 12.035, 0.0], [6.318, -3.043, 38.091]], "species": ["P", "P", "P", "Lu", "Lu", "Lu", "Lu", "Lu", "In", "Lu", "Lu", "In", "Lu", "In", "P", "P", "Lu", "P", "Lu", "Lu", "In", "Lu", "In", "In", "Lu", "Lu", "Lu", "P", "P", "P", "P", "P", "P", "Al", "Al", "Al", "Al", "Al", "Al", "P", "P", "P", "P", "P", "P", "In", "In", "In", "In", "In", "In", "P", "P", "P", "P", "P", "P", "Al", "Al", "Al", "Al", "Al", "Al", "P", "P", "P", "P", "P", "P", "In", "In", "In", "In", "In", "In", "P", "P", "P", "P", "P", "P", "Al", "Al", "Al", "Al", "Al", "Al", "P", "P", "P", "P", "P", "P", "In", "In", "In", "In", "In", "In", "P", "P", "P", "P", "P", "P", "Al", "Al", "Al", "Al", "Al", "Lu", "Lu", "Lu", "Lu", "P", "P", "P", "P", "Al", "P", "Lu", "P", "P", "P", "Lu", "Lu", "Lu", "Lu", "Lu", "Lu", "Lu", "Lu", "Lu", "Lu", "Lu", "Lu", "Lu", "Lu", "Lu", "Lu", "Lu", "Lu", "Lu", "Lu", "Lu", "Lu", "Lu", "Lu", "Lu", "Lu", "Lu", "Lu", "Lu", "Lu"], "cartesian_positions_angstrom": [[-6.764, 11.424, -15.663], [-0.107, 6.546, -14.902], [-4.414, 6.475, -14.816], [-5.532, 9.07, -14.701], [-8.743, 13.085, -14.608], [1.064, 4.03, -14.508], [-2.228, 8.308, -14.346], [-2.252, 4.719, -14.342], [-10.49, 10.789, -13.995], [-0.136, 1.196, -13.684], [-5.482, 12.176, -13.277], [-8.092, 11.138, -12.116], [0.018, 6.537, -12.157], [-6.623, 8.523, -11.963], [-10.289, 12.878, -11.682], [2.172, 4.636, -11.724], [-4.342, 6.476, -11.922], [-2.09, 8.288, -11.73], [-8.078, 14.471, -11.321], [-4.063, 9.984, -11.192], [-2.075, 4.695, -11.163], [0.344, 2.92, -10.927], [-5.29, 12.964, -10.34], [-2.208, 2.287, -9.53], [-9.892, 12.044, -9.151], [-2.037, 7.92, -9.143], [-6.045, 8.022, -8.984], [-4.075, 6.096, -8.445], [-7.974, 14.065, -8.519], [-3.98, 9.917, -8.416], [-0.227, 6.106, -8.149], [-7.947, 9.953, -8.296], [0.091, 1.966, -8.343], [0.015, 4.01, -7.018], [-3.868, 4.13, -6.941], [-8.131, 15.961, -7.028], [-7.901, 12.059, -7.024], [-4.17, 11.986, -6.977], [-4.006, 7.998, -6.83], [-6.048, 12.019, -5.631], [-10.027, 12.035, -5.799], [-1.942, 8.036, -5.698], [-6.086, 8.021, -5.717], [1.982, 4.014, -5.685], [-1.93, 4.019, -5.653], [-6.018, 10.03, -4.14], [-6.018, 14.041, -4.14], [-2.006, 6.018, -4.14], [-2.006, 10.03, -4.14], [-10.03, 14.041, -4.14], [2.006, 6.018, -4.14], [-4.012, 10.03, -2.588], [-8.024, 10.03, -2.588], [0.0, 6.018, -2.588], [-4.012, 6.018, -2.588], [-8.024, 14.041, -2.588], [0.0, 2.006, -2.588], [-4.012, 12.035, -1.294], [-8.024, 12.035, -1.294], [0.0, 8.024, -1.294], [-4.012, 8.024, -1.294], [0.0, 0.0, -1.294], [0.0, 4.012, -1.294], [-6.018, 12.035, 0.0], [-10.03, 12.035, 0.0], [-2.006, 8.024, 0.0], [-6.018, 8.024, 0.0], [2.006, 4.012, 0.0], [-2.006, 4.012, 0.0], [-6.018, 10.03, 1.552], [-6.018, 14.041, 1.552], [-2.006, 6.018, 1.552], [-2.006, 10.03, 1.552], [-10.03, 14.041, 1.552], [2.006, 6.018, 1.552], [-4.012, 10.03, 3.104], [-8.024, 10.03, 3.104], [0.0, 6.018, 3.104], [-4.012, 6.018, 3.104], [-8.024, 14.041, 3.104], [0.0, 2.006, 3.104], [-4.012, 12.035, 4.398], [-8.024, 12.035, 4.398], [0.0, 8.024, 4.398], [-4.012, 8.024, 4.398], [0.0, 0.0, 4.398], [0.0, 4.012, 4.398], [-6.019, 12.236, 5.732], [-10.041, 11.997, 5.721], [-2.005, 7.892, 5.695], [-6.015, 8.012, 5.588], [2.021, 3.967, 5.802], [-2.004, 4.026, 5.608], [-5.948, 10.084, 6.98], [-5.941, 5.982, 7.061], [-2.049, 2.092, 7.227], [-2.006, 5.884, 7.395], [-10.168, 13.941, 7.397], [-10.052, 10.187, 7.625], [-3.978, 10.012, 8.567], [0.072, 6.887, 8.848], [-0.141, 2.527, 8.942], [-4.267, 6.507, 8.936], [-7.362, 9.691, 9.057], [-9.094, 12.785, 9.449], [-3.074, 4.885, 10.046], [-0.526, 4.722, 9.744], [-5.385, 8.436, 9.8], [-4.229, 11.81, 10.063], [-7.397, 14.312, 10.024], [-2.226, 8.387, 10.261], [1.446, 1.899, 11.404], [1.946, 6.165, 10.929], [-7.811, 11.246, 11.287], [-5.776, 13.13, 11.404], [-6.789, 6.768, 11.658], [3.513, 3.817, 11.519], [-0.036, 8.008, 12.048], [-4.555, 9.099, 12.114], [-0.552, 2.988, 13.161], [-1.405, 5.528, 12.512], [-9.125, 12.524, 13.29], [-3.382, 7.466, 13.29], [-6.372, 10.005, 13.272], [-6.988, 14.427, 13.528], [-4.327, 12.011, 13.604], [-1.52, 9.584, 13.752], [-1.378, 0.598, 14.057], [-3.154, 3.206, 14.462], [-0.291, 4.164, 15.585], [-4.908, 8.888, 15.244], [-7.656, 11.242, 15.26], [-10.315, 13.443, 15.487], [-2.575, 6.505, 15.646], [-12.076, 11.328, 17.262], [-2.17, 1.873, 17.381], [-4.555, 4.42, 17.343], [-6.916, 6.829, 17.112], [-9.511, 9.102, 17.103], [0.816, 2.645, 18.5], [-1.476, 5.197, 18.595], [-3.745, 7.756, 18.514], [-6.256, 10.017, 18.333], [-8.737, 12.216, 18.363], [-1.216, 0.585, 20.607], [-3.447, 3.071, 20.287], [-5.683, 5.673, 20.246], [-8.2, 7.948, 20.322], [-10.656, 10.297, 20.485], [-0.432, 3.706, 21.513], [-2.566, 6.525, 21.664], [-5.124, 8.929, 21.405], [-7.474, 11.287, 21.464], [-9.928, 13.473, 21.199]]}}, {"contact_face": "(10-10)", "contact_strains_percent": [2.0, -1.6], "area_angstrom2": 96.6, "formula": "Al23In24Lu44P56", "electron_barrier_eV": 0.84, "hole_barrier_eV": 1.39, "interface_energy_J_per_m2": -2.4, "rough_electron_barriers_at_the_semiconductors_upper_and_lower_faces_from_the_field_in_its_middle_eV": [0.51, 1.17], "depth_of_the_deepest_atom_whose_bonding_differs_from_the_bulks_angstrom": 3.9, "k_mesh": [4, 4, 1], "largest_force_eV_per_angstrom": 0.076, "relaxation_settled": true, "thickest_mixed_layer_angstrom": 4.7, "contact_atoms": 44, "contact_atoms_over_3.6_angstrom_from_the_semiconductors": 10, "structure_from_the_learned_potential": {"lattice_angstrom": [[4.012, 8.024, 0.0], [-8.024, 8.024, 0.0], [2.879, -0.669, 35.899]], "species": ["Lu", "Lu", "Lu", "Lu", "Lu", "P", "P", "P", "In", "P", "P", "Lu", "Lu", "Lu", "Lu", "Lu", "Lu", "P", "In", "P", "Lu", "In", "In", "Lu", "In", "Lu", "In", "P", "P", "P", "P", "P", "P", "Al", "Al", "Al", "Al", "Al", "Al", "P", "P", "P", "P", "P", "P", "In", "In", "In", "In", "In", "In", "P", "P", "P", "P", "P", "P", "Al", "Al", "Al", "Al", "Al", "Al", "P", "P", "P", "P", "P", "P", "In", "In", "In", "In", "In", "In", "P", "P", "P", "P", "P", "P", "Al", "Al", "Al", "Al", "Al", "Al", "P", "P", "P", "P", "P", "P", "In", "In", "In", "In", "In", "In", "P", "P", "P", "P", "P", "P", "Al", "Al", "Al", "Al", "Lu", "Lu", "Lu", "Lu", "Al", "Lu", "P", "P", "P", "P", "P", "P", "P", "Lu", "Lu", "Lu", "Lu", "Lu", "Lu", "Lu", "Lu", "Lu", "Lu", "Lu", "Lu", "Lu", "Lu", "Lu", "Lu", "Lu", "Lu", "Lu", "Lu", "Lu", "Lu", "Lu", "Lu", "Lu"], "cartesian_positions_angstrom": [[1.346, 10.504, -15.751], [-4.557, 13.479, -15.694], [-5.313, 6.939, -15.614], [-1.606, 9.099, -14.725], [0.518, 3.912, -15.25], [-4.064, 4.707, -14.533], [-3.369, 15.09, -13.974], [-3.981, 8.469, -13.947], [-0.424, 6.462, -13.899], [-0.82, 2.089, -13.606], [-5.308, 11.845, -13.427], [-2.538, 12.591, -13.323], [2.27, 7.519, -12.975], [-6.286, 9.257, -12.936], [0.603, 10.78, -12.788], [-3.16, 6.314, -12.589], [0.299, 4.218, -11.873], [-1.927, 10.516, -11.861], [-0.53, 8.152, -11.474], [-2.283, 4.154, -10.904], [-4.241, 11.735, -10.603], [-6.214, 6.654, -10.543], [1.94, 6.303, -10.07], [2.02, 9.663, -9.874], [-6.309, 9.61, -9.905], [-0.784, 11.926, -9.858], [-1.975, 6.478, -9.566], [-3.937, 13.919, -8.544], [-3.999, 10.056, -8.52], [-4.169, 6.06, -8.31], [0.003, 10.07, -8.214], [0.105, 6.034, -8.212], [-0.071, 1.958, -8.16], [-4.015, 11.974, -7.087], [-4.071, 8.107, -7.071], [-4.008, 15.933, -7.033], [0.07, 4.004, -6.956], [-0.001, 8.056, -6.944], [-3.96, 4.028, -6.87], [-2.027, 12.039, -5.703], [-6.029, 8.014, -5.713], [2.07, 4.017, -5.69], [2.026, 8.002, -5.68], [-1.94, 4.029, -5.662], [-2.06, 8.03, -5.722], [-2.006, 10.03, -4.14], [-6.018, 6.018, -4.14], [-6.018, 10.03, -4.14], [2.006, 6.018, -4.14], [2.006, 10.03, -4.14], [-2.006, 6.018, -4.14], [0.0, 10.03, -2.588], [-4.012, 6.018, -2.588], [-4.012, 10.03, -2.588], [-4.012, 14.041, -2.588], [0.0, 2.006, -2.588], [0.0, 6.018, -2.588], [0.0, 12.035, -1.294], [-4.012, 8.024, -1.294], [-4.012, 12.035, -1.294], [0.0, 0.0, -1.294], [0.0, 4.012, -1.294], [0.0, 8.024, -1.294], [-2.006, 12.035, 0.0], [-6.018, 8.024, 0.0], [2.006, 4.012, 0.0], [2.006, 8.024, 0.0], [-2.006, 4.012, 0.0], [-2.006, 8.024, 0.0], [-2.006, 10.03, 1.552], [-6.018, 6.018, 1.552], [-6.018, 10.03, 1.552], [2.006, 6.018, 1.552], [2.006, 10.03, 1.552], [-2.006, 6.018, 1.552], [0.0, 10.03, 3.104], [-4.012, 6.018, 3.104], [-4.012, 10.03, 3.104], [-4.012, 14.041, 3.104], [0.0, 2.006, 3.104], [0.0, 6.018, 3.104], [0.0, 12.035, 4.398], [-4.012, 8.024, 4.398], [-4.012, 12.035, 4.398], [0.0, 0.0, 4.398], [0.0, 4.012, 4.398], [0.0, 8.024, 4.398], [-2.003, 12.049, 5.699], [-6.04, 8.018, 5.76], [2.008, 3.984, 5.671], [2.018, 8.028, 5.658], [-1.999, 3.866, 5.737], [-2.008, 8.028, 5.698], [1.921, 6.015, 7.154], [-2.15, 5.94, 7.155], [-1.789, 10.048, 7.238], [-2.169, 14.015, 7.278], [-5.859, 10.065, 7.265], [-1.827, 1.821, 7.46], [-0.139, 6.382, 8.578], [-4.155, 6.315, 8.839], [-4.198, 13.64, 8.833], [-3.799, 10.1, 8.86], [0.14, 10.721, 8.921], [0.648, 2.44, 9.319], [0.212, 4.618, 10.034], [-4.355, 8.234, 10.187], [2.9, 7.385, 10.154], [-3.65, 4.655, 10.419], [-1.835, 2.135, 10.585], [-1.76, 10.472, 10.773], [-5.102, 11.569, 10.785], [-2.277, 13.898, 10.793], [-7.007, 8.713, 11.042], [-0.416, 7.335, 11.078], [-1.579, 4.721, 11.583], [1.737, 5.856, 11.566], [-2.778, 8.232, 11.942], [0.303, 9.513, 12.353], [-3.214, 11.971, 12.565], [-4.364, 5.549, 12.655], [-6.585, 10.327, 12.744], [-5.138, 8.081, 13.363], [-4.387, 14.386, 13.45], [0.38, 4.667, 13.554], [-2.897, 3.461, 13.805], [-1.94, 9.73, 13.979], [-2.344, 6.54, 14.275], [0.853, 8.024, 14.532], [-4.856, 11.19, 14.674], [-0.118, 1.538, 14.741], [-1.781, 12.909, 14.724], [-0.397, 10.508, 16.691], [-6.751, 7.347, 16.61], [-1.092, 4.127, 16.593], [-3.606, 8.817, 16.719], [2.138, 5.704, 16.446], [2.292, 8.812, 17.571], [-3.976, 5.67, 17.362], [-6.363, 10.565, 17.535], [-0.771, 7.315, 17.353], [-3.256, 11.992, 17.554], [-2.755, 3.231, 19.307], [-5.143, 8.07, 19.751], [0.635, 5.142, 19.555], [-1.722, 9.592, 19.916], [-4.309, 14.608, 19.396]]}, "structure_relaxed_in_r2scan": {"lattice_angstrom": [[4.012, 8.024, 0.0], [-8.024, 8.024, 0.0], [2.798, -0.663, 36.043]], "species": ["Lu", "Lu", "Lu", "Lu", "Lu", "P", "P", "P", "In", "P", "P", "Lu", "Lu", "Lu", "Lu", "Lu", "Lu", "P", "In", "P", "Lu", "In", "In", "Lu", "In", "Lu", "In", "P", "P", "P", "P", "P", "P", "Al", "Al", "Al", "Al", "Al", "Al", "P", "P", "P", "P", "P", "P", "In", "In", "In", "In", "In", "In", "P", "P", "P", "P", "P", "P", "Al", "Al", "Al", "Al", "Al", "Al", "P", "P", "P", "P", "P", "P", "In", "In", "In", "In", "In", "In", "P", "P", "P", "P", "P", "P", "Al", "Al", "Al", "Al", "Al", "Al", "P", "P", "P", "P", "P", "P", "In", "In", "In", "In", "In", "In", "P", "P", "P", "P", "P", "P", "Al", "Al", "Al", "Al", "Lu", "Lu", "Lu", "Lu", "Al", "Lu", "P", "P", "P", "P", "P", "P", "P", "Lu", "Lu", "Lu", "Lu", "Lu", "Lu", "Lu", "Lu", "Lu", "Lu", "Lu", "Lu", "Lu", "Lu", "Lu", "Lu", "Lu", "Lu", "Lu", "Lu", "Lu", "Lu", "Lu", "Lu", "Lu"], "cartesian_positions_angstrom": [[1.345, 10.485, -15.75], [-4.529, 13.472, -15.728], [-5.295, 6.944, -15.508], [-1.689, 8.968, -14.984], [0.521, 3.858, -15.24], [-4.048, 4.744, -14.509], [-3.398, 15.028, -13.901], [-3.976, 8.542, -13.86], [-0.472, 6.402, -13.878], [-0.854, 2.075, -13.588], [-5.339, 11.808, -13.485], [-2.589, 12.459, -13.396], [2.235, 7.545, -12.932], [-6.352, 9.229, -12.935], [0.505, 10.757, -12.802], [-3.228, 6.358, -12.533], [0.32, 4.181, -11.851], [-1.963, 10.545, -11.754], [-0.634, 8.192, -11.507], [-2.298, 4.153, -10.944], [-4.26, 11.741, -10.596], [-6.201, 6.661, -10.554], [1.972, 6.324, -10.075], [1.998, 9.646, -9.885], [-6.32, 9.63, -9.899], [-0.775, 11.952, -9.828], [-1.981, 6.459, -9.562], [-3.929, 13.956, -8.523], [-3.996, 10.064, -8.512], [-4.167, 6.057, -8.268], [0.0, 10.074, -8.196], [0.122, 6.048, -8.223], [-0.08, 1.944, -8.158], [-4.006, 11.989, -7.094], [-4.065, 8.12, -7.058], [-4.013, 15.924, -7.025], [0.072, 4.015, -6.978], [0.002, 8.047, -6.929], [-3.946, 4.039, -6.848], [-2.021, 12.037, -5.695], [-6.032, 8.02, -5.702], [2.07, 4.018, -5.694], [2.026, 8.004, -5.671], [-1.925, 4.028, -5.655], [-2.057, 8.033, -5.71], [-2.006, 10.03, -4.14], [-6.018, 6.018, -4.14], [-6.018, 10.03, -4.14], [2.006, 6.018, -4.14], [2.006, 10.03, -4.14], [-2.006, 6.018, -4.14], [0.0, 10.03, -2.588], [-4.012, 6.018, -2.588], [-4.012, 10.03, -2.588], [-4.012, 14.041, -2.588], [0.0, 2.006, -2.588], [0.0, 6.018, -2.588], [0.0, 12.035, -1.294], [-4.012, 8.024, -1.294], [-4.012, 12.035, -1.294], [0.0, 0.0, -1.294], [0.0, 4.012, -1.294], [0.0, 8.024, -1.294], [-2.006, 12.035, 0.0], [-6.018, 8.024, 0.0], [2.006, 4.012, 0.0], [2.006, 8.024, 0.0], [-2.006, 4.012, 0.0], [-2.006, 8.024, 0.0], [-2.006, 10.03, 1.552], [-6.018, 6.018, 1.552], [-6.018, 10.03, 1.552], [2.006, 6.018, 1.552], [2.006, 10.03, 1.552], [-2.006, 6.018, 1.552], [0.0, 10.03, 3.104], [-4.012, 6.018, 3.104], [-4.012, 10.03, 3.104], [-4.012, 14.041, 3.104], [0.0, 2.006, 3.104], [0.0, 6.018, 3.104], [0.0, 12.035, 4.398], [-4.012, 8.024, 4.398], [-4.012, 12.035, 4.398], [0.0, 0.0, 4.398], [0.0, 4.012, 4.398], [0.0, 8.024, 4.398], [-2.005, 12.056, 5.7], [-6.032, 8.03, 5.75], [2.014, 3.978, 5.66], [2.023, 8.021, 5.655], [-1.997, 3.868, 5.742], [-2.004, 8.031, 5.696], [1.966, 5.999, 7.144], [-2.116, 5.947, 7.161], [-1.781, 10.05, 7.227], [-2.147, 14.027, 7.281], [-5.836, 10.067, 7.263], [-1.79, 1.804, 7.446], [-0.089, 6.384, 8.552], [-4.122, 6.312, 8.822], [-4.164, 13.662, 8.852], [-3.783, 10.082, 8.86], [0.151, 10.633, 8.874], [0.656, 2.426, 9.279], [0.196, 4.597, 9.996], [-4.296, 8.214, 10.196], [2.85, 7.386, 10.138], [-3.728, 4.605, 10.391], [-1.834, 2.154, 10.559], [-1.75, 10.472, 10.722], [-5.082, 11.568, 10.765], [-2.245, 13.88, 10.801], [-7.087, 8.728, 11.081], [-0.438, 7.344, 11.027], [-1.612, 4.735, 11.518], [1.727, 5.836, 11.544], [-2.755, 8.248, 11.971], [0.327, 9.505, 12.339], [-3.222, 11.989, 12.578], [-4.29, 5.642, 12.657], [-6.567, 10.389, 12.694], [-5.121, 8.127, 13.334], [-4.48, 14.332, 13.49], [0.331, 4.72, 13.559], [-2.912, 3.508, 13.765], [-1.916, 9.79, 13.974], [-2.4, 6.605, 14.399], [0.81, 8.08, 14.586], [-4.863, 11.203, 14.689], [-0.052, 1.509, 14.696], [-1.76, 13.013, 14.698], [-0.419, 10.553, 16.75], [-6.799, 7.32, 16.72], [-1.171, 4.107, 16.619], [-3.628, 8.838, 16.756], [2.051, 5.694, 16.501], [2.33, 8.827, 17.57], [-3.986, 5.702, 17.497], [-6.396, 10.544, 17.618], [-0.79, 7.334, 17.488], [-3.285, 12.029, 17.596], [-2.781, 3.215, 19.443], [-5.205, 8.036, 19.889], [0.508, 5.081, 19.636], [-1.857, 9.575, 20.065], [-4.438, 14.574, 19.527]]}}, {"contact_face": "(0001)", "contact_strains_percent": [-3.2, -6.9], "area_angstrom2": 48.3, "formula": "Al12In12Lu25P27", "electron_barrier_eV": 0.98, "hole_barrier_eV": 1.25, "interface_energy_J_per_m2": -2.31, "rough_electron_barriers_at_the_semiconductors_upper_and_lower_faces_from_the_field_in_its_middle_eV": [1.27, 0.69], "depth_of_the_deepest_atom_whose_bonding_differs_from_the_bulks_angstrom": 4.2, "k_mesh": [6, 4, 1], "largest_force_eV_per_angstrom": 0.08, "relaxation_settled": true, "thickest_mixed_layer_angstrom": 4.9, "contact_atoms": 25, "contact_atoms_over_3.6_angstrom_from_the_semiconductors": 5, "structure_from_the_learned_potential": {"lattice_angstrom": [[4.012, 4.012, 0.0], [-8.024, 4.012, 0.0], [3.36, -0.875, 36.886]], "species": ["Lu", "Lu", "Lu", "Lu", "Lu", "P", "P", "P", "Lu", "Lu", "Lu", "In", "Lu", "Lu", "In", "In", "Lu", "P", "P", "P", "Al", "Al", "Al", "P", "P", "P", "In", "In", "In", "P", "P", "P", "Al", "Al", "Al", "P", "P", "P", "In", "In", "In", "P", "P", "P", "Al", "Al", "Al", "P", "P", "P", "In", "In", "In", "Al", "P", "P", "P", "Lu", "Al", "Al", "Lu", "Lu", "Lu", "P", "P", "P", "Lu", "Lu", "Lu", "Lu", "Lu", "Lu", "Lu", "Lu", "Lu", "Lu"], "cartesian_positions_angstrom": [[-6.759, 3.626, -16.389], [-1.169, 2.129, -16.092], [2.131, 2.804, -16.106], [-3.571, 4.468, -16.081], [-0.222, 5.176, -16.055], [-3.776, 6.581, -14.114], [0.319, 2.743, -13.842], [-3.641, 2.636, -13.83], [-5.687, 4.697, -13.398], [2.401, 4.56, -13.134], [-1.871, 4.617, -13.05], [-3.078, 7.2, -11.242], [0.253, 2.627, -11.134], [-3.917, 2.354, -11.146], [-5.026, 5.307, -10.354], [2.266, 4.598, -9.891], [-2.026, 4.317, -9.205], [0.013, 2.085, -8.475], [-3.976, 2.073, -8.412], [-3.843, 5.962, -8.169], [-0.01, 0.072, -7.089], [0.1, 4.064, -6.997], [-4.103, 3.981, -6.889], [-6.098, 4.014, -5.672], [2.053, 4.015, -5.704], [-1.974, 4.007, -5.725], [-2.006, 6.018, -4.14], [-6.018, 6.018, -4.14], [-2.006, 2.006, -4.14], [0.0, 6.018, -2.588], [-4.012, 6.018, -2.588], [0.0, 2.006, -2.588], [-4.012, 4.012, -1.294], [0.0, 0.0, -1.294], [0.0, 4.012, -1.294], [-6.018, 4.012, 0.0], [2.006, 4.012, 0.0], [-2.006, 4.012, 0.0], [-2.006, 6.018, 1.552], [-6.018, 6.018, 1.552], [-2.006, 2.006, 1.552], [0.0, 6.018, 3.104], [-4.012, 6.018, 3.104], [0.0, 2.006, 3.104], [-4.012, 4.012, 4.398], [0.0, 0.0, 4.398], [0.0, 4.012, 4.398], [-6.027, 3.981, 5.678], [2.024, 4.063, 5.685], [-2.015, 3.999, 5.735], [1.975, 2.023, 7.228], [-2.257, 2.027, 7.364], [-1.791, 6.007, 7.312], [-0.065, 5.867, 9.458], [-0.251, 3.386, 9.436], [-4.009, 4.335, 9.498], [-4.077, 7.907, 9.776], [-6.099, 5.906, 10.12], [-2.601, 6.031, 10.274], [-1.598, 1.709, 10.387], [-0.072, 4.06, 12.049], [-4.049, 3.742, 12.07], [-4.066, 7.892, 12.416], [-1.887, 1.997, 12.877], [-2.184, 5.838, 12.78], [1.959, 1.854, 12.837], [1.151, 4.808, 15.189], [-5.484, 3.224, 15.111], [0.211, 1.719, 15.106], [-2.146, 3.97, 15.002], [3.488, 2.294, 15.204], [1.657, 3.001, 17.99], [0.857, -0.204, 17.957], [-0.798, 5.369, 17.845], [-1.525, 2.161, 17.919], [-3.981, 4.6, 17.904]]}, "structure_relaxed_in_r2scan": {"lattice_angstrom": [[4.012, 4.012, 0.0], [-8.024, 4.012, 0.0], [3.272, -0.942, 36.889]], "species": ["Lu", "Lu", "Lu", "Lu", "Lu", "P", "P", "P", "Lu", "Lu", "Lu", "In", "Lu", "Lu", "In", "In", "Lu", "P", "P", "P", "Al", "Al", "Al", "P", "P", "P", "In", "In", "In", "P", "P", "P", "Al", "Al", "Al", "P", "P", "P", "In", "In", "In", "P", "P", "P", "Al", "Al", "Al", "P", "P", "P", "In", "In", "In", "Al", "P", "P", "P", "Lu", "Al", "Al", "Lu", "Lu", "Lu", "P", "P", "P", "Lu", "Lu", "Lu", "Lu", "Lu", "Lu", "Lu", "Lu", "Lu", "Lu"], "cartesian_positions_angstrom": [[-6.741, 3.637, -16.355], [-1.134, 2.138, -16.08], [2.15, 2.768, -16.041], [-3.585, 4.482, -16.05], [-0.202, 5.196, -16.048], [-3.768, 6.574, -14.099], [0.331, 2.732, -13.793], [-3.64, 2.628, -13.818], [-5.681, 4.694, -13.346], [2.434, 4.555, -13.073], [-1.885, 4.591, -12.984], [-3.117, 7.197, -11.296], [0.314, 2.574, -11.06], [-3.951, 2.33, -11.141], [-4.915, 5.21, -10.458], [2.201, 4.682, -9.805], [-2.038, 4.308, -9.178], [0.043, 2.07, -8.431], [-3.995, 2.084, -8.416], [-3.898, 5.975, -8.226], [-0.025, 0.048, -7.088], [0.098, 4.071, -6.987], [-4.127, 4.011, -6.909], [-6.11, 4.012, -5.674], [2.048, 4.013, -5.694], [-1.995, 4.014, -5.743], [-2.006, 6.018, -4.14], [-6.018, 6.018, -4.14], [-2.006, 2.006, -4.14], [0.0, 6.018, -2.588], [-4.012, 6.018, -2.588], [0.0, 2.006, -2.588], [-4.012, 4.012, -1.294], [0.0, 0.0, -1.294], [0.0, 4.012, -1.294], [-6.018, 4.012, 0.0], [2.006, 4.012, 0.0], [-2.006, 4.012, 0.0], [-2.006, 6.018, 1.552], [-6.018, 6.018, 1.552], [-2.006, 2.006, 1.552], [0.0, 6.018, 3.104], [-4.012, 6.018, 3.104], [0.0, 2.006, 3.104], [-4.012, 4.012, 4.398], [0.0, 0.0, 4.398], [0.0, 4.012, 4.398], [-6.029, 3.985, 5.673], [2.025, 4.092, 5.679], [-2.014, 4.012, 5.745], [1.989, 2.044, 7.212], [-2.205, 2.044, 7.38], [-1.841, 6.027, 7.323], [-0.061, 5.876, 9.419], [-0.268, 3.393, 9.432], [-3.987, 4.356, 9.476], [-4.074, 7.916, 9.795], [-6.109, 5.903, 10.104], [-2.573, 6.043, 10.293], [-1.624, 1.714, 10.403], [-0.088, 4.071, 12.042], [-4.046, 3.744, 12.046], [-4.086, 7.896, 12.392], [-1.868, 1.991, 12.922], [-2.247, 5.848, 12.818], [1.961, 1.847, 12.834], [1.188, 4.759, 15.156], [-5.468, 3.208, 15.089], [0.211, 1.741, 15.074], [-2.102, 3.968, 14.984], [3.533, 2.251, 15.159], [1.664, 2.963, 17.987], [0.85, -0.241, 17.97], [-0.788, 5.352, 17.842], [-1.545, 2.13, 17.937], [-3.99, 4.566, 17.904]]}}], "notes_on_the_results": {"notes": ["in cells 1, 2 and 3 the two interfaces together are rich in the semiconductor's anions, as the search could choose among a face's endings and add atoms; a real contact with fewer to draw on could have another barrier", "in all of its cells the two crystals have mixed, so the interface isn't abrupt: the barrier there is that of the mixed layer found, and not of the contact's own crystal and face, and the interface energy includes the heat of that reaction, as far as this thin cell and short search let it go", "the search could add or remove atoms at the chemical potentials given, as if from a reservoir, and the interface energy includes what that gained; had the two crystals been their only source, with pure elements left over or the alloy's proportions shifted, the same cells would give −2.15 J/m², or less if those elements reacted in turn", "along (001) this ordered alloy is a stack of pure planes, and the search tried only three of each face's four endings, so which parent compound's layer meets the contact, and a surplus of up to a plane, may come from that limit or from only a slight preference"]}, "run_times": ["structure search with the learned potential PET-MAD, 3 runs (76 to 154 atoms): 256 to 714 s each on 16 vCPUs (AMD EPYC, Intel Xeon).", "r²SCAN relaxation in our DFT code, 3 runs (76 to 154 atoms): 154 to 2,281 s each on 16 vCPUs (AMD EPYC).", "r²SCAN single point in our DFT code, 3 runs (76 to 154 atoms): 178 to 1,439 s each on 16 vCPUs (AMD EPYC)."]}